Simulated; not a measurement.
{"formula": "LaPd2Au2Zn", "space_group": "Cmmm", "property": "optical response and colour of a metal", "method": {"name": "r²SCAN", "program": "dft", "known_error": "In our tests on 21 metals, its reflectance near 633 nm missed the measured one by 4 percentage points in the median, but by 19 to 28 in copper, TiN and AuAl₂, and in an earlier test by 38 in VN."}, "notes": ["The spectrum is that of independent particles, without local fields or spin–orbit coupling. The free electrons' damping isn't calculated, but taken as 0.1 eV. The transitions between bands are smeared by 0.1 eV, and their lifetimes, which would smooth peaks and dips, are left out.", "A reflectance is a flat surface's at normal incidence, and the colour is that of its mirror reflection in daylight. They and ε are means over polarisations. The film is free-standing and has that mean ε, and the sunlight is AM1.5G. The sphere is far smaller than the wavelength, and a value for a range is a mean over photon energy.", "r²SCAN puts the filled d bands of Au too high, so any transitions from them begin too low, in a true metal by some tenths of an eV. r²SCAN misplaces the f levels of La, so the transitions from or to them are unreliable.", "The lowest plasmon is taken as the first energy at which ε₁ rises through zero with an ε₂ under 2, or under 5 if that zero is sharp. The strongest peak of energy loss can lie far higher. Over 8 eV ε₁ often grazes zero, so the plasmon can be many eV wide, and another zero could have counted. Its energy hasn't been tested against measurement."], "values": {"unscreened_plasma_energy_of_free_electrons_eV": 5.0, "least_unscreened_plasma_energy_over_polarisations_eV": 3.54, "polarisation_of_plasmon_and_onset": "along c", "lowest_plasmon_eV": 8.84, "interband_onset_eV": null, "reflectance_percent": {"450 nm": 51, "550 nm": 54, "633 nm": 55, "650 nm": 56}, "permittivity_at_633_nm": {"ε1": -2.8, "ε2": 14}, "interband_ε2": {"0.5 eV": 72, "0.75 eV": 42, "1 eV": 23, "1.25 eV": 18, "1.5 eV": 18, "2 eV": 14, "3 eV": 10, "5 eV": 6.5}, "plasmonic_quality_−ε1/ε2_at_633_nm": 0.19, "colour_CIELAB": {"L*": 78, "a*": 0, "b*": 3, "C*": 3}, "sunlight_absorbed_by_an_opaque_piece_percent": 38, "daylight_through_a_10_nm_film_percent": 31, "width_of_hyperbolic_range_eV": 0.0, "absorption_of_a_small_sphere_in_water_um2_per_um3": {"400 to 700 nm": 21, "700 to 1350 nm": 5.9}, "mean_interband_ε2_from_800_to_2500_nm": 31}, "structure": {"cell": {"a": 5.653, "b": 9.094, "c": 4.477}, "sites": [["La", "2a", 0, 0, 0], ["Pd", "4f", 0.25, 0.25, 0.5], ["Au", "4i", 0, 0.3395, 0], ["Zn", "2c", 0.5, 0, 0.5]], "relaxed_in": "r²SCAN", "starting_structure": "a calculated one from the Open Quantum Materials Database"}, "ground_state": {"method": "r²SCAN", "program": "dft", "energy_above_hull_meV_per_atom": 52, "magnetic_order": "none"}, "notes_on_the_results": {"notes": ["The free electrons' plasma energy is 5.00 eV (3.5 along a, 4.7 along b and 6.4 along c). The plasmon is given for light polarised along c, where the crystal conducts best. That polarisation's ε₁ first rises through zero at 6.37 eV, but with an ε₂ of 3.4 that is too damped to count as a plasmon. With such a loss a zero counts only if its width is under a fifth of its energy, and this one's width is 5.23 eV. The lowest zero that is sharp, or has little loss, is the plasmon at 8.84 eV.", "For light polarised along c, the ε₂ of the transitions between bands is already over 1 at 0.3 eV, the lowest energy that is looked at, so no onset is given. A clear window, in which it stays under 1 just above the plasmon, is looked for only where the plasmon lies under 5 eV.", "At 633 nm, by axis, ε is 2.1 + 23i along a, 1.6 + 9.6i along b and −12 + 10i along c. Depending on the polarisation, it reflects 55% along a, 38% along b and 72% along c, a contrast of 33 points by the unrounded values.", "The absorption of a small sphere of it in water has no strong, clear peak between 0.5 and 5 eV, but rises to 73 μm² per μm³ by 5 eV. The sphere's plasmon needs ε₁ near −3.5 and a small ε₂.", "From 1.09 eV to 3.30 eV, ε₁ is negative for one polarisation and positive for another, and that is the widest of several such stretches. But to count as hyperbolic it has to be larger in size than ε₂ in both, and no such range is 0.05 eV wide. Within that stretch it comes nearest at 2.36 eV, where ε is −5.7 + 16i along a, 5.2 + 12i along b and −7.4 + 9.4i along c."]}, "run_times": {"this_property": ["r²SCAN single point with independent-particle optics (6 atoms, 512 k-points, 107 bands, k·p interpolation between the k-points): 96 s on 4 vCPUs (AMD EPYC)."]}}